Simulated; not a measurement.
{"formula": "Co2NbSn", "space_group": "Fm-3m", "property": "relaxed structure and formation energy", "method": {"name": "r²SCAN", "program": "dft", "known_error": "On magnetic metals in our tests, it missed measured formation enthalpies by 0.08 eV per atom and volumes by 2% on average. Its competing phases and elements may have used one too. Put on one zero, their energies agreed within 0.13 meV per atom in nine of ten, but about one magnetic run in fifty ended in another state."}, "notes": ["A learned potential took the relaxation's first steps, and DFT finished it. No distortion of lower symmetry was looked for, except any that an order of spins or orbitals brings, so the crystal may be unstable against one.", "The values with spin–orbit coupling rest on a further run, with no atom moved and the spins started along c. All the others leave it out.", "The hull is built from a list of measured and predicted phases of these elements, in the same method. Most of those were relaxed by a learned potential and then loosely by DFT, which in a few left the potential's cell as it was.", "In our tests the cohesive energies of 22 transition metals missed by 0.4 eV per atom on average, and a compound carries its elements' errors in proportion.", "The states at the Fermi level are averaged over about 0.1 eV.", "Our list of phases has no other structure of this formula, so none was compared.", "r²SCAN puts the magnetic metals Cr, Fe and Co too low in energy beside many of their compounds, so one that has been made can seem unstable, most of all where that element is among its competing phases. In our tests, the formation energies of CoSb, Co₂P, Zr₂Co, HfCo₂, FeGe, FeSi and Cr₃Si lay about 0.1 to 0.2 eV per atom above measured ones, but those of Pt's alloys with Cr or Fe (CrPt₃, FePt, FePt₃ and Fe₃Pt) lay about as far below. r²SCAN puts grey tin, the reference for Sn, about 0.1 eV per atom too far below white tin, the metal (against the real difference in Mehl et al., arXiv:2010.07168). So a metal's formation energy can be about 0.1 eV too high for each Sn atom, as our fit to measured intermetallics also finds, with a wide scatter. That changes its energy above the hull only where elemental Sn is a competing phase.", "r²SCAN can give a metal moments that are too large, or that the real one lacks, and can choose the wrong order."], "values": {"formation_energy_eV_per_atom": -0.129, "energy_above_hull_meV_per_atom": 95, "cohesive_energy_eV_per_atom": 4.92, "band_gap_eV": 0.0, "states_at_fermi_level_per_eV_per_atom": 0.35, "unenhanced_sommerfeld_coefficient_mJ_per_K2_per_mol_of_atoms": 0.82, "density_g_per_cm3": 9.36, "volume_Å3_per_atom": 14.61, "magnetic_order": "ferromagnetic", "kind_of_order_is_decided_in_this_method": true, "net_moment_μB_per_formula_unit": 2.99, "formation_energy_with_spin_orbit_eV_per_atom": -0.128, "band_gap_with_spin_orbit_eV": 0.0, "states_at_fermi_level_with_spin_orbit_per_eV_per_atom": 0.35, "dimensions_of_bonding": 3, "is_polar": false, "nearest_neighbours_Å": {"Co–Nb": 2.67, "Co–Sn": 2.67}, "neighbours": {"Co": "4 Nb at 2.67 Å, 4 Sn at 2.67 Å and 6 Co at 3.08 Å", "Nb": "8 Co at 2.67 Å and 6 Sn at 3.08 Å", "Sn": "8 Co at 2.67 Å and 6 Nb at 3.08 Å"}, "lowest_mixture_of_other_formulas": [{"formula": "NbCoSn", "space_group": "F-43m", "share_of_atoms": 0.75, "formation_energy_eV_per_atom": -0.299, "structure_is_from": "the Materials Project"}, {"formula": "Co", "share_of_atoms": 0.25}], "energy_above_that_mixture_meV_per_atom": 95}, "measured": ["Measured at an unlisted temperature: a = 6.153 Å (Ziebeck and Webster, Journal of Physics and Chemistry of Solids 35, 1, 1974; COD 1525519). The relaxed volume is 0.4% larger.", "Measured: density 9.43 g/cm³ (AlCu2Mn type, X-ray density).", "Measured: saturation moment per atom 0.13 μB (L2_1).", "Measured: volume 14.56 Å³/atom (diffraction)."], "structure": {"cell": {"a": 6.161}, "sites": [["Co", "8c", 0.25, 0.25, 0.25], ["Nb", "4a", 0, 0, 0], ["Sn", "4b", 0.5, 0.5, 0.5]], "relaxed_in": "r²SCAN", "before_relaxation": {"source": "a calculated one from the Open Quantum Materials Database", "space_group": "Pmma", "cell": {"a": 8.804, "b": 5.926, "c": 4.466}, "sites": [["Co", "4g", 0, 0.2501, 0], ["Co", "4k", 0.25, 0.248, 0.4299], ["Nb", "2c", 0, 0, 0.5], ["Nb", "2f", 0.25, 0.5, 0.9639], ["Sn", "2d", 0, 0.5, 0.5], ["Sn", "2e", 0.25, 0, 0.9472]]}}, "notes_on_the_results": {"notes": ["The crystal's relaxation began in space group Pmma with 16 atoms in the primitive cell, and ended within 0.03 Å of the higher symmetry of space group Fm-3m.", "The formation energy is relative to ferromagnetic fcc Co (lower in r²SCAN than its usual form), bcc Nb and grey Sn.", "The relaxed crystal is itself among the listed phases, one from the Materials Project, and the Materials Project or the COD lists a sample in its space group."]}, "run_times": {"relaxation_and_ground_state": ["r²SCAN single point, 3 runs: from 18 s (16 atoms, 140 k-points, light settings) to 30 s (4 atoms, 15×15×15 k-mesh, spin-polarised) on 4 vCPUs (AMD EPYC), summing to 67 s.", "r²SCAN single point, 25 runs (spin-polarised): from 10 s (16 atoms, 140 k-points, light settings) to 44 s (32 atoms, 64 k-points, light settings) on 16 vCPUs (AMD EPYC), summing to 9.0 min.", "r²SCAN relaxation, 7 runs (spin-polarised): from 27 s (16 atoms, 180 k-points, 4 steps) to 3.2 min (32 atoms, 90 k-points, 9 steps) on 16 vCPUs (AMD EPYC), summing to 13 min.", "r²SCAN single point (16 atoms, 140 k-points, spin-polarised, light settings): 36 s on 16 vCPUs (AMD EPYC).", "r²SCAN single point with band energies (4 atoms, 15×15×15 k-mesh, bands at 307 k-points, spin-polarised): 16 s on 16 vCPUs (AMD EPYC).", "r²SCAN single point with band energies, 2 runs (4 atoms, 15×15×15 k-mesh, spin-polarised): 23 s (bands at 18 k-points) and 25 s (bands at 42 k-points) on 4 vCPUs (AMD EPYC).", "r²SCAN single point with density of states (4 atoms, 13×13×13 k-mesh, spin-polarised): 19 s on 4 vCPUs (AMD EPYC).", "r²SCAN+SOC single point with density of states (4 atoms, 13×13×13 k-mesh): 1.8 min on 16 vCPUs (AMD EPYC).", "Together these used 6.8 vCPU-hours."]}}